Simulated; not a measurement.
{"formula": "Hf(SeO4)2", "space_group": "P-3m1", "property": "electric field gradients and quadrupole couplings", "method": {"name": "r²SCAN+rVV10", "program": "dft", "known_error": "In our tests on 74 crystals, 83 quadrupole couplings of various elements lay typically 10% from the measured ones, and within 25% four times in five, though small ones can be far off."}, "notes": ["The gradients are for atoms at rest. Vzz is the tensor's principal value of largest size. A coupling is the size of eQVzz/h, for the isotope's tabulated quadrupole moment Q (Stone, IAEA, INDC(NDS)-0833, 2021). A site's number counts its element's sites in the structure's order.", "Spin–orbit coupling is left out, which can move the gradients at and beside Hf. In our tests it moved some heavy elements' by next to nothing, and Bi's in Bi₂Se₃ by over half.", "The remaining notes are on the crystal's structure and ground state.", "The gap in r²SCAN+rVV10 is typically 20 to 30% too narrow, by our tests."], "values": {"sites": {"Hf": {"Vzz_1e21_V_per_m2": 6.03, "asymmetry": 0.0, "isotope": "177Hf", "quadrupole_coupling_size_MHz": 491, "highest_NQR_line_MHz": 105}, "Se": {"Vzz_1e21_V_per_m2": -10.7, "asymmetry": 0.0}, "O1": {"Vzz_1e21_V_per_m2": 19.5, "asymmetry": 0.0, "Vzz_axis": "along c (towards a neighbouring Se)", "isotope": "17O", "quadrupole_coupling_size_MHz": 12.1, "highest_NQR_line_MHz": 3.62}, "O2": {"Vzz_1e21_V_per_m2": 17.0, "asymmetry": 0.01, "Vzz_axis": "towards a neighbouring Se", "isotope": "17O", "quadrupole_coupling_size_MHz": 10.5, "highest_NQR_line_MHz": 3.16}}}, "structure": {"cell": {"a": 5.508, "c": 6.041}, "sites": [["Hf", "1a", 0, 0, 0], ["Se", "2d", "1/3", "2/3", 0.3022], ["O", "2d", "1/3", "2/3", 0.5655], ["O", "6i", 0.1741, 0.8259, 0.1965]], "relaxed_in": "r²SCAN+rVV10", "starting_structure": "a calculated one from the Alexandria database"}, "ground_state": {"method": "r²SCAN+rVV10", "program": "dft", "energy_above_hull_meV_per_atom": 31, "magnetic_order": "none"}, "notes_on_the_results": {"notes": ["By Löwdin's projections, O1's p orbital along the axis of Vzz holds 1.32 electrons, and the two across it 1.78 each on average; O2's p orbital along the axis of Vzz holds 1.40 electrons, and the two across it 1.80 each on average. These counts move charge from anions to cations, so they compare only between sites with like neighbours, and to about 0.03 electron. In our tests such counts followed large changes of a gradient, but not always those of about 10%."]}, "run_times": {"this_property": ["r²SCAN+rVV10 single point with electric field gradients (11 atoms, 288 k-points): 14 s on 4 vCPUs (AMD EPYC).", "r²SCAN+rVV10 single point (11 atoms, 288 k-points): 18 s on 4 vCPUs (AMD EPYC).", "Together these used 2.1 vCPU-minutes."]}}